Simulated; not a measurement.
{"formula": "Cs2TlAgBr4", "space_group": "Cmcm", "property": "orbital make-up of the electronic states", "method": {"name": "r²SCAN+rVV10, with Löwdin's projections of the states", "program": "our DFT code", "known_error": "In our tests on 61 crystals, our DFT code and VASP agreed within 0.05 eV on a centre and 1 point on a share nine times in ten, but another choice of orbitals often changes a share by 10 to 60% of itself, and typically moves a centre by 0.1 eV, or by 0.3 for an early metal's d and 0.7 for a metal's p."}, "notes": ["Our DFT code projects the states on free atoms' orbitals, made orthogonal by Löwdin's method, and our own script averages over energy, so counts and shares are approximate.", "A shell's centre is the mean energy of the middle 80% of its filled states, over all its element's atoms, and its marks are the means around their 10% and 90% points. Its count includes its share of the bonds, so a formally empty shell has one too.", "Energies are from the valence-band top, and states are counted down to −12 eV, or −17 for Cs 5p, Tl 6s, Tl 6p and Br 4p. A shell may have gaps between its marks, so its centre is a mean and needn't be a level. Weight in a distant band can pull a mark far out, and the centre too.", "The shares of the highest filled and the lowest empty state are means over any states that are degenerate with them. Those within 0.3 eV can differ, since a flatter band nearby can outweigh that state.", "The rest of the states lies in shells that aren't named, such as most elements' outer s, or in no orbital, as between the atoms. Most metals' empty p shells aren't projected on, so their neighbours' counts and shares take in part of that weight.", "The empty d shell of Cs isn't projected on, so the other atoms' shares take in part of that weight.", "These states are calculated without spin–orbit coupling, which would split Br 4p, Cs 5p and Tl 6p.", "The remaining notes are on the crystal's structure and ground state.", "r²SCAN+rVV10 puts Cu's and Ag's filled d levels too high, so such a compound's gap is typically 1 to 2 eV too narrow, and can close.", "With spin–orbit coupling a gap in r²SCAN+rVV10 is usually too narrow, so it needn't be nearer the real one than the gap without."], "caution": "The crystal's structure or ground state is in some doubt; see the notes after the results.", "values": {"filled_shells": {"Cs 5p": {"electrons_per_atom": 6.0, "centre_eV": -6.91, "lower_mark_eV": -7.1, "upper_mark_eV": -6.8}, "Tl 6s": {"electrons_per_atom": 1.9, "centre_eV": -3.97, "lower_mark_eV": -5.0, "upper_mark_eV": -0.8}, "Tl 6p": {"electrons_per_atom": 0.9, "centre_eV": null, "lower_mark_eV": null, "upper_mark_eV": -1.0}, "Ag 4d": {"electrons_per_atom": 9.9, "centre_eV": -2.5, "lower_mark_eV": -3.4, "upper_mark_eV": -0.7}, "Br 4p": {"electrons_per_atom": 5.6, "centre_eV": -1.26, "lower_mark_eV": -3.3, "upper_mark_eV": -0.3}}, "shares_within_0.3_eV_of_the_valence_band_top_percent": {"Br 4p": 77, "Ag 4d": 18, "Tl 6s": 2, "Tl 6p": 1, "the rest": 2}, "shares_within_0.3_eV_of_the_conduction_band_bottom_percent": {"Tl 6p": 42, "Br 4p": 17, "Tl 6s": 2, "Ag 4d": 1, "the rest": 37}, "shares_of_the_highest_filled_state_percent": {"Br 4p": 67, "Ag 4d": 23, "Tl 6s": 8, "the rest": 2}, "shares_of_the_lowest_empty_state_percent": {"Tl 6p": 40, "Br 4p": 23, "Ag 4d": 2, "Tl 6s": 1, "the rest": 34}}, "structure": {"cell": {"a": 5.136, "b": 10.931, "c": 21.017}, "sites": [["Cs", "8f", 0, 0.3289, 0.0747], ["Tl", "4c", 0, 0.0579, 0.25], ["Ag", "4c", 0, 0.7543, 0.25], ["Br", "4a", 0, 0, 0], ["Br", "4c", 0, 0.353, 0.25], ["Br", "8f", 0, 0.3628, 0.6409]], "relaxed_in": "r²SCAN+rVV10", "starting_structure": "a calculated one from the Alexandria database"}, "ground_state": {"method": "r²SCAN+rVV10", "program": "our DFT code", "energy_above_hull_meV_per_atom": 60, "magnetic_order": "none"}, "notes_on_the_results": {"notes": ["Part of Tl 6p lies far down, among the s bands, which pull its lower mark down to −13.9 eV, and can pull its centre too, which comes out at −3.49 eV, so neither is given as a value.", "The highest energy at which Cs 5p holds most of the states is −6.75 eV, and the next band begins 1.60 eV above that.", "The remaining notes are on the crystal's structure and ground state.", "The crystal's relaxation moved far from the starting structure."]}, "run_times": {"this_property": ["Our DFT code, r²SCAN+rVV10 single point with density of states (16 atoms, 108 k-points, 432-point k-mesh for the density of states): 73 s on 16 vCPUs (Intel Xeon)."]}}